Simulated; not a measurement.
{"formula": "K3NpPu3Te8", "space_group": "R-3m", "property": "relaxed structure and formation energy", "method": {"name": "r²SCAN+rVV10", "program": "dft", "known_error": "On compounds of Pa to Cm in our tests, with or without rVV10, it missed over 50 measured formation enthalpies by 0.07 to 0.08 eV per atom and 147 volumes by 2.2% on average."}, "notes": ["A learned potential took the relaxation's first steps, and DFT finished it. No distortion of lower symmetry was looked for, except any that an order of spins or orbitals brings, so the crystal may be unstable against one.", "The hull is built from a list of measured and predicted phases of these elements, in the same method. Most of those were relaxed by a learned potential and then loosely by DFT, which in a few left the potential's cell as it was.", "In our tests the cohesive energies of Th to Cm missed by up to 1 eV per atom.", "The density takes Pu's mass number as 244.", "A label such as Te1 counts that element's sites, in the structure's order.", "The formation energy is relative to bcc K, α-Np, distorted δ-Pu (not its usual form, antiferromagnetic in r²SCAN+rVV10, unlike the real metal) and trigonal Te.", "Our list of phases has no other structure of this formula, so none was compared.", "A partly filled 5f shell has several states in r²SCAN, and a calculation can end in one that is up to 0.1 eV per atom above the lowest, with another gap and another ranking of the magnetic orders.", "The moments on neptunium and plutonium are the spins alone, without the orbital moment, which opposes the spin and is usually as large or larger. The real moments on neptunium and plutonium, and their order, may be quite different, or they may vanish. With five 5f electrons plutonium's real moment is about 1 μB at most, and with six it is zero, so a larger spin here doesn't mean a larger real moment.", "Neptunium and plutonium have no stable isotopes, so this crystal is radioactive.", "With moments on an open 5f shell, the gap in r²SCAN+rVV10 was typically one to two thirds of HSE06's in our tests, both without spin–orbit coupling, which may narrow them.", "r²SCAN+rVV10 can choose the wrong magnetic order, or give one to a crystal that really has none."], "values": {"formation_energy_eV_per_atom": -1.366, "energy_above_hull_meV_per_atom": 44, "cohesive_energy_eV_per_atom": 3.95, "band_gap_eV": 0.51, "gap_is_direct": false, "least_direct_gap_eV": 0.85, "density_g_per_cm3": 6.05, "volume_Å3_per_atom": 38.57, "magnetic_order": "ferrimagnetic", "kind_of_order_is_decided_in_this_method": true, "net_moment_μB_per_formula_unit": 12.0, "dimensions_of_bonding": 3, "is_polar": false, "nearest_neighbours_Å": {"Np–Te": 3.07, "Pu–Te": 3.14, "K–Te": 3.5}, "neighbours": {"K": "6 Te at 3.50 Å [KTe₆ octahedron, angles 79 to 101°]", "Np": "6 Te at 3.07 Å [NpTe₆ octahedron]", "Pu": "6 Te (2 at 3.14 and 4 at 3.15 Å) [PuTe₆ octahedron, angles 85 to 95°]", "Te1": "3 Pu at 3.14 Å and 3 K at 3.50 Å", "Te2": "1 Np at 3.07 Å, 2 Pu at 3.15 Å and 2 K at 3.50 Å"}, "lowest_mixture_of_other_formulas": [{"formula": "K3NpPu2Te6", "space_group": "C2/m", "share_of_atoms": 0.8, "formation_energy_eV_per_atom": -1.453, "structure_is_from": "Alexandria"}, {"formula": "PuTe2", "space_group": "P4/nmm", "share_of_atoms": 0.2, "formation_energy_eV_per_atom": -1.239, "structure_is_from": "the Materials Project"}], "energy_above_that_mixture_meV_per_atom": 44}, "structure": {"cell": {"a": 9.068, "c": 24.37}, "sites": [["K", "9d", 0.5, 0, 0.5], ["Np", "3a", 0, 0, 0], ["Pu", "9e", 0.5, 0, 0], ["Te", "6c", 0, 0, 0.262], ["Te", "18h", 0.1629, 0.8371, 0.07]], "relaxed_in": "r²SCAN+rVV10", "before_relaxation": {"source": "a calculated one from the Alexandria database", "space_group": "R-3m", "cell": {"a": 9.021, "c": 24.883}, "sites": [["K", "9d", 0.5, 0, 0.5], ["Np", "3a", 0, 0, 0], ["Pu", "9e", 0.5, 0, 0], ["Te", "6c", 0, 0, 0.2639], ["Te", "18h", 0.1654, 0.8346, 0.0681]]}}, "notes_on_the_results": {"notes": ["Through its 6 Te, Np shares edges with 6 Pu. Through its 6 Te, Pu shares edges with 2 Np and 4 Pu. That count leaves out K.", "The band gap runs from the top of the valence bands at Γ in the majority spin to the bottom of the conduction bands at the zone-boundary point k = (0, 0.5, 1) in the other. The least direct gap within one spin lies at Γ. Spin–orbit coupling, which is left out, splits the 5f bands of neptunium and plutonium, and may change the band gap markedly. Here k is in the reciprocal axes of the conventional cell.", "Its bands and formation energy have no values with spin–orbit coupling, since the further runs for that didn't find the crystal's gap again, even without the coupling. In r²SCAN+rVV10 their gaps are 0.26 eV with it and 0.32 eV without it, on their own k-mesh."]}, "run_times": {"relaxation_and_ground_state": ["The learned potential PET-OMat, first guess at the structure, which DFT may not use (15 atoms): 11 s on 4 vCPUs (AMD EPYC).", "r²SCAN+rVV10 single point (15 atoms, 16 k-points, spin-polarised): 5.0 min on 4 vCPUs (Intel Xeon).", "r²SCAN+rVV10 single point, 8 runs (spin-polarised): from 91 s (15 atoms, 108 k-points, light settings) to 22 min (30 atoms, 49 k-points, light settings) on 16 vCPUs (Intel Xeon), summing to 63 min.", "r²SCAN+rVV10 relaxation, 4 runs (15 atoms, spin-polarised): from 5.1 min (4×4×4 k-mesh, 7 steps) to 9.3 min (196 k-points, 6 steps) on 16 vCPUs (Intel Xeon), summing to 29 min.", "r²SCAN+rVV10 relaxation (15 atoms, 196 k-points, spin-polarised, 4 steps): 12 min on 32 vCPUs (Intel Xeon).", "r²SCAN+rVV10 relaxation, with its SCF unconverged (15 atoms, 196 k-points, spin-polarised): 6.5 min on 16 vCPUs (Intel Xeon).", "r²SCAN+rVV10 single point with band energies, 5 runs (15 atoms, spin-polarised): from 79 s (25 k-points, bands at 13 k-points) to 17 min (196 k-points, bands at 34 k-points) on 16 vCPUs (Intel Xeon), summing to 30 min.", "r²SCAN+rVV10+SOC single point with band energies, 2 runs (15 atoms, 25 k-points): 13 min (bands at 13 k-points) and 29 min (with a search for the band edges over many further k-points) on 16 vCPUs (Intel Xeon).", "Together these used 52 vCPU-hours."]}}